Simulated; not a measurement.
{"material": "amorphous SiO₂/largely crystalline HfO₂ with an oxide layer of 75% Ta and 25% Sn", "family": "dipole layers between amorphous silica and largely crystalline hafnia", "design": {"dopant": "Ta", "codopant": "Sn", "share": 25}, "added_cations_1e14_per_cm2": {"Sn": 1.81, "Ta": 5.44}, "method": "Learned potentials made this structure. NEP89 quenched the two films, and PET-MAD relaxed them, and then, with every mass set to 25 u, melted the middle of the stack at 5000 K, held it at 3200 K for 4.5 ps, cooled it to 1400 K in 9 ps and then to 100 K, and relaxed it. r²SCAN at 500 eV (PAW, Γ point, dipole correction) then relaxed it for up to 12 steps, towards 0.12 eV/Å. Atoms tagged 0 stayed where the potentials put them, and those tagged 2 moved as one body. The undoped stacks' and crystalline oxides' values were calculated beforehand in the DFT code, with the same PAW files. A threshold shift is the vacuum step of a blank, which is the same stack with a layer of HfO₂, less this stack's.", "check_against_measurements": "This method missed its check: for six elements, differences between mean shifts were 0.32 V off, where 0.25 was allowed and predicting no change gives 0.44. That supports a large change's direction, and not its size. The other quantities are unchecked. No measured shift was compared for Sn.", "limits": "There is no silicon channel, gate metal or fixed charge, and the layer was put at the interface by hand. The potentials have no explicit long-range electrostatics. PET-MAD's energies favour large dipoles more than r²SCAN's do, so it probably exaggerates differences between layers. The slab's free faces can set its gap. The melt's height is fixed by an assumed volume for each oxide, which the added thickness mostly repeats.", "note": "This is one small glass. Its step scatters from glass to glass by 0.6 to 1.2 V, depending on the layer, so only the mean of many is a prediction. A state's shares are as the DFT code divides it among the atoms, and another division would give other shares.", "zero_of_the_shifts": "The blank only adds HfO₂ to HfO₂, which should shift nothing, yet its vacuum step lies 0.26 ± 0.05 V from that of the stack with no layer, for an unknown cause. So the zero of these shifts is unsure by about that much, and those from the blank were mostly more negative than the measured ones. This layer's mean shift is negative from the blank and positive from the stack with no layer, so the calculation doesn't show which way it moves a threshold.", "threshold_shift_of_all_cells_V": {"mean": -0.155, "standard_error": 0.073, "cells": 118, "mean_from_the_stack_with_no_layer": 0.145}, "r2SCAN": {"vacuum_step_hafnia_less_silica_eV": -1.559, "slab_gap_eV": 3.474, "highest_filled_state_shares": {"Si": 0.0, "O": 0.93, "Hf": 0.06, "Ta": 0.0, "Sn": 0.0}, "lowest_empty_state_shares": {"Si": 0.01, "O": 0.53, "Hf": 0.06, "Ta": 0.08, "Sn": 0.31}, "threshold_shift_V": -0.533, "largest_force_left_eV_per_angstrom": 0.118, "dopants": {"Sn": {"effective_coordination_number": 4.86, "oxygen_bond_angstrom": 2.026, "share_of_its_oxygens_on_Si": 0.12, "share_of_its_oxygens_on_Hf": 0.88}, "Ta": {"effective_coordination_number": 4.92, "oxygen_bond_angstrom": 1.926, "share_of_its_oxygens_on_Si": 0.08, "share_of_its_oxygens_on_Hf": 0.72}}, "Si_O_Si_bridges": 45, "oxygens_on_one_Si": 6, "O_O_bonds": 0}, "structure_from_the_learned_potentials": {"cell_angstrom": [10.5, 10.5, 30.0], "elements": "Si O Si Si Si O O O O Si O O Si O O O O O Si O O Si O O Si Si O Si O Si O O O O Si O O Si O Si O O O Si Si O Si Si Si O Si O O O Si O O O O O O O O Si O O O O O Si O O O Hf Hf Hf Hf Hf Hf O Hf O Hf O O O O O Hf Hf O O O O Hf O O O Hf O O O O O Hf O O O O Hf Hf Hf Hf O O O O O O O O Hf O Hf O O O Hf O O O O Hf O O O O Hf O Hf O O Hf O Ta O O Ta Ta O O Ta O O Ta Sn Sn Ta O O O O O O O O O O O O O", "tags": "111101100011101111100011001001100010010001111001001111000110010000110111121221211111212122211222211112121211212212112211112112211122112222221222111111111111111111111111111", "positions_angstrom": [[9.219, 8.49, 11.899], [9.746, 10.012, 12.11], [6.347, 7.771, 11.898], [2.283, 7.273, 9.681], [8.864, 7.868, 6.542], [10.271, 2.063, 12.017], [1.328, 6.211, 10.467], [5.533, 2.681, 6.879], [7.373, 4.471, 6.239], [2.384, 2.802, 9.095], [2.655, 9.69, 12.985], [9.196, 3.738, 10.397], [5.637, 4.86, 11.882], [10.433, 10.126, 8.77], [4.283, 10.08, 10.671], [8.811, 1.053, 10.046], [9.106, 8.231, 10.314], [3.323, 1.782, 9.884], [7.903, 7.472, 9.559], [9.747, 3.645, 5.59], [7.304, 3.575, 8.683], [9.928, 2.061, 5.97], [6.392, 6.222, 12.329], [2.58, 8.299, 10.876], [4.35, 5.27, 8.999], [6.373, 3.944, 7.39], [4.923, 8.369, 12.398], [0.784, 9.171, 7.758], [3.167, 4.187, 8.88], [0.848, 6.199, 12.04], [0.307, 4.669, 12.175], [6.188, 0.344, 5.861], [8.029, 0.079, 7.706], [1.421, 7.861, 8.444], [0.05, 3.424, 11.185], [2.064, 2.247, 7.632], [4.922, 0.519, 8.213], [6.376, 2.059, 12.218], [10.311, 8.581, 6.621], [8.949, 4.845, 6.372], [3.718, 6.763, 9.079], [7.973, 6.815, 15.431], [7.829, 9.619, 15.368], [8.508, 4.509, 9.214], [4.648, 0.879, 9.824], [1.906, 10.106, 7.075], [2.13, 1.106, 6.498], [9.142, 0.958, 11.642], [5.07, 1.144, 6.713], [5.334, 5.141, 7.731], [4.737, 1.776, 15.038], [0.203, 9.101, 14.927], [5.77, 1.601, 10.759], [7.953, 5.889, 9.81], [7.746, 10.481, 6.1], [3.649, 1.097, 5.915], [9.071, 6.394, 5.867], [5.192, 4.985, 10.336], [6.684, 3.641, 12.064], [9.815, 1.931, 7.6], [0.899, 1.515, 5.5], [5.499, 1.856, 13.582], [9.45, 4.824, 7.929], [9.256, 0.728, 8.538], [8.181, 7.773, 8.027], [7.981, 8.925, 5.66], [4.361, 4.606, 12.799], [7.762, 1.246, 12.424], [8.751, 1.072, 5.383], [3.613, 9.134, 11.777], [6.517, 7.957, 10.27], [1.136, 3.107, 10.046], [5.382, 5.944, 17.96], [7.049, 9.165, 24.188], [3.166, 5.272, 14.194], [8.799, 6.581, 23.089], [5.297, 1.33, 23.086], [5.077, 7.759, 19.126], [5.297, 6.579, 23.09], [8.787, 3.168, 17.431], [7.245, 5.407, 20.166], [2.119, 7.774, 17.19], [6.695, 10.113, 17.103], [3.768, 3.579, 19.022], [1.796, 10.46, 24.557], [8.632, 1.194, 20.983], [0.052, 5.173, 22.61], [5.76, 8.292, 17.075], [0.048, 9.168, 24.189], [1.797, 6.58, 23.093], [0.044, 10.422, 22.604], [1.875, 6.236, 21.074], [10.445, 1.808, 19.263], [3.546, 10.417, 22.602], [0.048, 3.916, 24.191], [7.049, 2.442, 22.799], [1.795, 2.766, 24.614], [5.128, 5.945, 20.66], [9.083, 7.741, 19.193], [1.656, 2.486, 16.987], [8.847, 4.014, 20.421], [8.799, 8.017, 24.616], [7.568, 0.635, 18.667], [5.297, 10.458, 24.559], [6.901, 10.06, 20.494], [0.049, 7.698, 22.798], [2.994, 6.064, 18.861], [4.508, 3.199, 15.89], [8.796, 10.459, 24.563], [3.838, 10.41, 20.506], [8.799, 1.33, 23.088], [3.548, 9.166, 24.187], [10.374, 0.206, 20.516], [1.798, 8.02, 24.617], [1.846, 0.866, 20.942], [6.757, 4.655, 16.251], [7.05, 10.416, 22.603], [3.547, 7.692, 22.801], [7.01, 7.64, 19.674], [8.877, 9.245, 20.513], [10.211, 7.324, 12.435], [1.853, 2.498, 18.953], [0.047, 2.45, 22.796], [8.748, 4.954, 16.616], [8.92, 6.438, 20.961], [7.049, 7.692, 22.799], [8.795, 5.208, 24.56], [8.4, 2.448, 19.17], [6.61, 3.644, 19.152], [0.319, 6.788, 19.224], [5.298, 2.766, 24.613], [3.544, 5.165, 22.607], [0.104, 5.136, 20.451], [5.41, 1.058, 20.947], [7.045, 5.166, 22.605], [3.547, 2.443, 22.799], [5.296, 5.207, 24.563], [3.546, 3.914, 24.19], [8.799, 2.767, 24.616], [1.795, 1.332, 23.085], [0.742, 4.444, 18.524], [5.298, 8.017, 24.613], [7.048, 3.914, 24.188], [1.798, 5.209, 24.569], [1.778, 10.419, 14.542], [5.593, 0.862, 16.089], [9.978, 4.143, 15.234], [9.134, 8.385, 15.724], [3.293, 5.097, 20.427], [2.024, 6.423, 13.11], [3.182, 8.696, 19.441], [2.078, 9.456, 18.067], [5.206, 8.887, 21.007], [7.716, 8.4, 12.554], [0.998, 3.092, 15.339], [5.282, 3.937, 17.623], [6.046, 6.586, 16.082], [1.363, 6.061, 17.537], [0.415, 9.525, 18.888], [0.572, 1.343, 14.61], [10.196, 6.62, 16.653], [3.294, 1.126, 14.665], [8.301, 5.862, 18.45], [2.247, 10.09, 16.304], [8.681, 8.817, 17.52], [2.158, 3.526, 14.006], [2.012, 5.051, 16.084], [4.458, 6.478, 15.042], [2.902, 0.658, 18.702], [5.486, 9.853, 18.854], [1.852, 3.763, 20.666]]}, "structure_after_r2SCAN": {"cell_angstrom": [10.5, 10.5, 30.0], "elements": "Si O Si Si Si O O O O Si O O Si O O O O O Si O O Si O O Si Si O Si O Si O O O O Si O O Si O Si O O O Si Si O Si Si Si O Si O O O Si O O O O O O O O Si O O O O O Si O O O Hf Hf Hf Hf Hf Hf O Hf O Hf O O O O O Hf Hf O O O O Hf O O O Hf O O O O O Hf O O O O Hf Hf Hf Hf O O O O O O O O Hf O Hf O O O Hf O O O O Hf O O O O Hf O Hf O O Hf O Ta O O Ta Ta O O Ta O O Ta Sn Sn Ta O O O O O O O O O O O O O", "tags": "111101100011101111100011001001100010010001111001001111000110010000110111121221211111212122211222211112121211212212112211112112211122112222221222111111111111111111111111111", "positions_angstrom": [[9.272, 8.446, 11.889], [9.804, 9.965, 12.077], [6.414, 7.71, 11.868], [2.279, 7.26, 9.668], [8.864, 7.868, 6.542], [10.3, 2.036, 12.022], [1.339, 6.202, 10.476], [5.533, 2.681, 6.879], [7.373, 4.471, 6.239], [2.384, 2.802, 9.095], [2.78, 9.634, 12.923], [9.222, 3.723, 10.396], [5.734, 4.805, 11.805], [10.433, 10.126, 8.77], [4.332, 10.052, 10.63], [8.832, 1.047, 10.049], [9.18, 8.159, 10.309], [3.347, 1.789, 9.88], [7.952, 7.443, 9.553], [9.747, 3.645, 5.59], [7.304, 3.575, 8.683], [9.928, 2.061, 5.97], [6.481, 6.159, 12.29], [2.593, 8.293, 10.845], [4.35, 5.27, 8.999], [6.373, 3.944, 7.39], [4.975, 8.287, 12.341], [0.784, 9.171, 7.758], [3.167, 4.187, 8.88], [0.893, 6.163, 12.056], [0.349, 4.636, 12.187], [6.188, 0.344, 5.861], [8.029, 0.079, 7.706], [1.421, 7.861, 8.444], [0.067, 3.4, 11.193], [2.064, 2.247, 7.632], [4.922, 0.519, 8.213], [6.449, 2.002, 12.177], [10.311, 8.581, 6.621], [8.949, 4.845, 6.372], [3.718, 6.763, 9.079], [8.288, 6.509, 15.334], [8.161, 9.309, 15.252], [8.522, 4.488, 9.214], [4.664, 0.874, 9.811], [1.906, 10.106, 7.075], [2.13, 1.106, 6.498], [9.199, 0.915, 11.634], [5.07, 1.144, 6.713], [5.334, 5.141, 7.731], [4.972, 1.532, 15.029], [0.492, 8.877, 14.872], [5.81, 1.57, 10.729], [7.981, 5.866, 9.817], [7.746, 10.481, 6.1], [3.649, 1.097, 5.915], [9.071, 6.394, 5.867], [5.269, 4.978, 10.276], [6.771, 3.583, 12.015], [9.815, 1.931, 7.6], [0.899, 1.515, 5.5], [5.602, 1.764, 13.54], [9.45, 4.824, 7.929], [9.256, 0.728, 8.538], [8.181, 7.773, 8.027], [7.981, 8.925, 5.66], [4.426, 4.527, 12.653], [7.815, 1.17, 12.408], [8.751, 1.072, 5.383], [3.692, 9.072, 11.708], [6.571, 7.943, 10.252], [1.143, 3.085, 10.049], [5.709, 5.647, 17.824], [7.46, 8.867, 24.067], [3.301, 5.177, 14.09], [9.21, 6.283, 22.968], [5.707, 1.031, 22.966], [5.5, 7.454, 19.008], [5.707, 6.281, 22.969], [9.171, 2.87, 17.277], [7.653, 5.092, 20.1], [2.567, 7.457, 17.106], [7.048, 9.826, 16.963], [4.183, 3.253, 18.981], [2.206, 10.162, 24.437], [9.026, 0.888, 20.852], [0.462, 4.874, 22.489], [6.131, 7.981, 16.952], [0.459, 8.87, 24.068], [2.207, 6.281, 22.973], [0.455, 10.124, 22.484], [2.277, 5.936, 20.96], [10.849, 1.476, 19.139], [3.956, 10.119, 22.482], [0.459, 3.618, 24.07], [7.459, 2.144, 22.678], [2.206, 2.468, 24.493], [5.522, 5.63, 20.552], [9.455, 7.42, 19.062], [2.027, 2.214, 16.894], [9.267, 3.697, 20.313], [9.21, 7.719, 24.495], [7.935, 0.394, 18.508], [5.707, 10.16, 24.438], [7.311, 9.831, 20.366], [0.459, 7.4, 22.678], [3.353, 5.708, 18.751], [4.807, 2.904, 15.938], [9.206, 10.16, 24.442], [4.251, 10.099, 20.396], [9.209, 1.032, 22.968], [3.959, 8.868, 24.066], [10.768, -0.11, 20.394], [2.208, 7.721, 24.496], [2.243, 0.546, 20.826], [7.096, 4.346, 16.144], [7.46, 10.118, 22.482], [3.957, 7.394, 22.68], [7.409, 7.223, 19.551], [9.239, 8.945, 20.362], [10.256, 7.289, 12.476], [2.253, 2.191, 18.834], [0.458, 2.152, 22.675], [9.085, 4.672, 16.501], [9.335, 6.138, 20.85], [7.459, 7.394, 22.679], [9.205, 4.91, 24.44], [8.832, 2.157, 19.023], [7.02, 3.356, 19.06], [0.715, 6.488, 19.127], [5.708, 2.468, 24.492], [3.954, 4.867, 22.486], [0.506, 4.821, 20.344], [5.806, 0.782, 20.822], [7.456, 4.868, 22.484], [3.957, 2.145, 22.679], [5.706, 4.909, 24.442], [3.957, 3.616, 24.07], [9.21, 2.469, 24.495], [2.205, 1.033, 22.964], [1.134, 4.14, 18.426], [5.708, 7.719, 24.493], [7.458, 3.616, 24.068], [2.208, 4.911, 24.449], [1.977, 10.242, 14.524], [5.894, 0.544, 15.952], [10.356, 3.936, 15.125], [9.457, 8.069, 15.639], [3.686, 4.774, 20.327], [2.094, 6.368, 13.107], [3.618, 8.379, 19.351], [2.478, 9.143, 17.988], [5.658, 8.607, 20.889], [7.768, 8.35, 12.532], [1.367, 2.889, 15.256], [5.67, 3.637, 17.576], [6.351, 6.264, 15.947], [1.73, 5.793, 17.482], [0.814, 9.182, 18.805], [0.783, 1.166, 14.559], [10.547, 6.382, 16.573], [3.494, 0.948, 14.706], [8.721, 5.519, 18.349], [2.494, 9.818, 16.258], [8.99, 8.532, 17.427], [2.444, 3.355, 13.864], [2.332, 4.78, 15.991], [4.753, 6.217, 14.918], [3.318, 0.345, 18.599], [5.919, 9.538, 18.738], [2.223, 3.453, 20.568]]}, "run_times": ["melt and quench of 2 cells with the learned potential PET-MAD, 64 runs (171 atoms): 2,475 to 5,397 s each on 4 vCPUs (AMD EPYC, Intel Xeon).", "r²SCAN relaxation, 128 runs (171 atoms): 139 to 2,448 s each on 16 vCPUs (AMD EPYC, Intel Xeon).", "HSE06 single point, 4 runs (171 atoms): 484 to 1,053 s each on 16 vCPUs (AMD EPYC, Intel Xeon)."]}